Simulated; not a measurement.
{"formula": "TlGeVCl6", "space_group": "P312", "property": "refractive index and optical absorption", "method": {"name": "r²SCAN+U+rVV10 by independent particles, moved to HSE06's gap, without excitons, local fields, phonons or spin–orbit coupling", "program": "dft", "known_error": "We have no test on magnets, and in our tests on 54 other crystals with direct gaps over 1.2 eV, it missed the refractive index measured below the gap by 3% on average."}, "notes": ["HSE06 can hold up moments and open a false gap in a compound that is really a metal, as many with one d electron or a mixed valence are.", "The onsets share the error of HSE06's gap. In our tests on 44 magnetic insulators of 3d metals, HSE06 missed the measured gap, mostly an edge of absorption, by 0.7 eV on average, and was usually too wide.", "Coordinates of k are in the reciprocal axes of the conventional cell.", "The remaining notes are on the crystal's structure and ground state.", "In our tests on five chlorides and bromides, the gap in r²SCAN with a U was up to 1.5 eV too narrow.", "r²SCAN+U+rVV10 can choose the wrong magnetic order, or give one to a crystal that really has none."], "caution": "Some of these results are doubtful; see the notes after them.", "values": {"refractive_index_at_long_wavelengths": 2.04, "electronic_permittivity": 4.16, "refractive_index_at_589_nm": 1.99, "refractive_index_at_589_nm_by_polarisation": {"across c": 2.06, "along c": 2.02}, "birefringence_at_long_wavelengths": 0.142, "birefringence_at_589_nm": 0.034, "abbe_number": null, "onset_of_direct_absorption_at_1_per_μm_eV": 1.9, "onset_above_band_gap_eV": 0.03, "onset_of_direct_absorption_at_10_per_μm_eV": 1.93, "direct_absorption_at_589_nm_per_μm": 16, "efficiency_of_an_ideal_solar_cell_0.5_μm_thick_by_direct_absorption_percent": 22.1}, "structure": {"cell": {"a": 6.575, "c": 6.787}, "sites": [["Tl", "1a", 0, 0, 0], ["Ge", "1d", "1/3", "2/3", 0.5], ["V", "1f", "2/3", "1/3", 0.5], ["Cl", "6l", 0.3798, 0.0271, 0.7054]], "relaxed_in": "r²SCAN+U+rVV10 (U = 1 eV on V)", "starting_structure": "a calculated one from the Alexandria database"}, "ground_state": {"method": "r²SCAN+U+rVV10", "program": "dft", "energy_above_hull_meV_per_atom": 74, "magnetic_order": "ferromagnetic", "kind_of_order_is_decided_in_this_method": false}, "notes_on_the_results": {"notes": ["Every transition is moved up by 1.15 eV, which makes the least direct gap 1.90 eV, as in HSE06. The band gap in HSE06 is 1.87 eV, and without phonons nothing is absorbed between the two.", "The transition across r²SCAN+U+rVV10's least direct gap, at a point near k = (0.33, 0.33, 0.08), is weak: its Kane energy 2|p|²/m is 0.12 eV, as a mean over polarisations (0.18 across c and 0.00 along c). No transition at that point up to 3.0 eV higher has a mean Kane energy of 1 eV. But absorption is strong just above that gap, so the transition across the least direct gap doesn't describe the edge.", "Some polarisation reaches 1 per μm at 1.90 eV, and each has done so by 3.35 eV. But they don't all reach it at once until 3.52 eV. By axis, it is first reached at 1.90 eV across c and 3.35 eV along c.", "Up to 9 eV, the mean ε₂, smoothed by 0.1 eV, has 5 peaks, of which the lowest in energy and the most prominent are 2.5 at 2.1 eV, 0.69 at 3.1 eV, 1.7 at 4.0 eV and 5.8 at 7.8 eV.", "Light of 589 nm lies above the direct gap, so the index there is the real part of a complex one, which we haven't tested and which can change fast with the wavelength. The mean index doesn't rise from 656 nm to 486, where it is 2.66 and 1.95, so it has no Abbe number.", "Sunlight (AM1.5G) offers 17.8 mA/cm² above the band gap of 1.87 eV, of which a film 500 nm thick on a mirror, with no reflection at its front, absorbs 15.3. With only the radiative loss of a perfect absorber with that gap, a film's efficiency would be 22.1%. That is as uncertain as the absorption near the edge.", "The shift exceeds the gap that it corrects, so the strength of the absorption near the edge is uncertain. Where that absorption is strong, the index is uncertain too, even at long wavelengths. In a magnet one shift for all transitions is crude, and those within an ion's own shell, which colour many such crystals, are missing. If p, d or f levels of Tl form a band edge, spin–orbit coupling mixes them, which can brighten a weak or forbidden transition, though not one that parity forbids, and can shrink the spread between polarisations.", "The remaining notes are on the crystal's structure and ground state.", "The magnetic order is undecided, since the lowest states are too close to rank with confidence.", "The gap depends on the order: in r²SCAN+U+rVV10 and on the same k-points, another state, with opposed spins and no net moment, has a gap that is 0.09 eV wider."]}, "run_times": {"this_property": ["HSE06 single point with band energies (9 atoms, 48 k-points, bands at 5 k-points, spin-polarised): 62 s on 16 vCPUs (Intel Xeon).", "r²SCAN+U+rVV10 single point with independent-particle optics (9 atoms, 192 k-points, 93 bands, k·p interpolation between the k-points, spin-polarised): 47 s on 16 vCPUs (Intel Xeon).", "r²SCAN+U+rVV10 single point with independent-particle optics (9 atoms, 192 k-points, 1 k-point for the optics, 20 empty bands, spin-polarised): 46 s on 16 vCPUs (Intel Xeon).", "Together these used 41 vCPU-minutes."]}}